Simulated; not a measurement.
{"formula": "Pa3As4", "space_group": "I-43d", "property": "orbital make-up of the electronic states", "method": {"name": "r²SCAN, with Löwdin's projections of the states", "program": "our DFT code", "known_error": "In our tests on 61 crystals, our DFT code and VASP agreed within 0.05 eV on a centre and 1 point on a share nine times in ten, but another choice of orbitals often changes a share by 10 to 60% of itself, and typically moves a centre by 0.1 eV, or by 0.3 for an early metal's d and 0.7 for a metal's p."}, "notes": ["Our DFT code projects the states on free atoms' orbitals, made orthogonal by Löwdin's method, and our own script averages over energy, so counts and shares are approximate.", "A shell's centre is the mean energy of the middle 80% of its filled states, over all its element's atoms, and its marks are the means around their 10% and 90% points. Its count includes its share of the bonds, so a formally empty shell has one too.", "Energies are from the Fermi level, and states are counted down to −12 eV, or −17 for Pa 6d, As 4s and As 4p. A shell may have gaps between its marks, so its centre is a mean and needn't be a level. Weight in a distant band can pull a mark far out, and the centre too.", "In reality the 5f states of Pa are much changed by spin–orbit coupling and by correlation, which are left out, so their figures are only a rough guide.", "Densities of states are of both spins, and are converged to about 5%, except beside narrow peaks and in dips. Those at the Fermi level are averaged over about 0.1 eV, so beside a steep edge they take in its tail.", "The rest of the states lies in shells that aren't named, such as most elements' outer s, or in no orbital, as between the atoms. Most metals' empty p shells aren't projected on, so their neighbours' counts and shares take in part of that weight.", "The d shell of Pa is wide enough to take in part of the neighbours' states, so its weight in the filled states and at the Fermi level can be too high.", "The remaining notes are on the crystal's structure and ground state.", "Few compounds of Pa have been made, so a missing competing phase is likelier than usual.", "A partly filled 5f shell has several states in r²SCAN, and a calculation can end in one that is up to 0.1 eV per atom above the lowest, with another gap and another ranking of the magnetic orders. In our tests, r²SCAN's volumes for metals with moments on uranium, plutonium or americium ran from 6% too small to 15% too large.", "The ground state's moments on protactinium are the spins alone, without the orbital moments that spin–orbit coupling brings. The real moments on protactinium, and their order, may be quite different, and in many such metals they vanish.", "DFT can miss strong correlation in the 5f bands of protactinium, so the real states at the Fermi level may be quite different.", "r²SCAN can give a metal moments that are too large, or that the real one lacks, and can choose the wrong order."], "caution": "The crystal's structure or ground state is in some doubt; see the notes after the results.", "values": {"filled_shells": {"Pa 6d": {"electrons_per_atom": 2.9, "centre_eV": null, "lower_mark_eV": null, "upper_mark_eV": -1.1}, "Pa 5f": {"electrons_per_atom": 1.7, "centre_eV": -1.26, "lower_mark_eV": -3.9, "upper_mark_eV": -0.1}, "As 4s": {"electrons_per_atom": 1.4, "centre_eV": -10.97, "lower_mark_eV": -11.8, "upper_mark_eV": -9.0}, "As 4p": {"electrons_per_atom": 3.3, "centre_eV": -3.12, "lower_mark_eV": -4.9, "upper_mark_eV": -1.5}}, "states_at_the_fermi_level_per_eV_per_atom": 1.31, "mean_states_per_eV_per_atom_in_ranges_from_the_fermi_level": {"−1.5 to 0 eV": 0.52, "−0.3 to 0 eV": 0.92, "0 to 0.3 eV": 1.69, "0 to 1.5 eV": 3.18}, "shares_at_the_fermi_level_percent": {"Pa 5f": 85, "Pa 6d": 12, "As 4p": 2, "the rest": 1}, "states_at_the_fermi_level_per_eV_per_atom_of_its_element": {"Pa 6d": 0.38, "Pa 5f": 2.58, "As 4s": 0.002, "As 4p": 0.038}}, "structure": {"cell": {"a": 8.6}, "sites": [["Pa", "12a", 0.375, 0, 0.25], ["As", "16c", 0.0782, 0.0782, 0.0782]], "relaxed_in": "r²SCAN", "starting_structure": "a calculated one from the Materials Project"}, "ground_state": {"method": "r²SCAN", "program": "our DFT code", "energy_above_hull_meV_per_atom": 0, "magnetic_order": "ferromagnetic"}, "notes_on_the_results": {"notes": ["Part of Pa 6d lies far down, among the s bands, which pull its lower mark down to −10.9 eV, and can pull its centre too, which comes out at −3.94 eV, so neither is given as a value.", "Within 1.5 eV of the Fermi level the density of states, per eV and atom and averaged over about 0.1 eV, is highest (5.23) at +1.20 eV. Within 1.5 eV of the Fermi level it is lowest (0.023) at −0.75 eV.", "The remaining notes are on the crystal's structure and ground state.", "Spin–orbit coupling takes the ground state's density of states at the Fermi level from 1.31 to 1.59 per eV per atom. So large a change may come from a sharp peak, and is then unreliable."]}, "run_times": {"this_property": ["Our DFT code, r²SCAN single point with density of states (14 atoms, 6×6×6 k-mesh, 11×11×11 k-mesh for the density of states, spin-polarised): 1.7 min on 16 vCPUs (AMD EPYC)."]}}